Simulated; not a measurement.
{"formula": "CeNiIn", "space_group": "P-62m", "property": "a calculation that gave no result", "of": {"calculation": "a slab", "settings": {"faces": 3, "most_electrons": 2100, "hybrid_electrons": 1200, "states": true, "thickness": 12, "hybrid": false}, "face": "(0 0 0 1)"}, "method": {"name": "a slab, for the crystal as relaxed in r²SCAN", "program": "dft"}, "notes": ["The remaining notes are on the crystal's structure and ground state.", "r²SCAN leaves the 4f electron of trivalent Ce at the Fermi level, which can make an insulator a metal. A partly filled 4f shell has several states in r²SCAN, and a calculation can end in one that is up to 0.1 eV per atom above the lowest."], "caution": "Some of these results are doubtful; see the notes after them.", "structure": {"cell": {"a": 7.491, "c": 3.922}, "sites": [["Ce", "3f", 0.4171, 0, 0], ["Ni", "1a", 0, 0, 0], ["Ni", "2d", "1/3", "2/3", 0.5], ["In", "3g", 0.7548, 0, 0.5]], "relaxed_in": "r²SCAN", "starting_structure": "a calculated one from the Materials Project"}, "ground_state": {"method": "r²SCAN", "program": "dft", "energy_above_hull_meV_per_atom": 0, "magnetic_order": "antiferromagnetic", "kind_of_order_is_decided_in_this_method": false}, "notes_on_the_results": {"notes": ["Those differ slightly, which adds to the error of any difference between the runs, and can by itself fail a check.", "The slab of (0 0 0 1) gave no values. A run needed more time or memory than it was given.", "The remaining notes are on the crystal's structure and ground state.", "The magnetic order is undecided, since the lowest states are too close to rank with confidence. Only some starts reach its moments, and DFT often gives such a metal moments that the real one lacks, so this one's may not be real.", "In its magnetic order, a distortion shifts atoms by up to 0.03 Å, which is averaged out in the structure that is given."]}, "run_times": {"this_calculation": ["The learned potential PET-OMat, first guess at the structure, which DFT may not use (18 atoms): 9 s on 4 vCPUs (AMD EPYC).", "The learned potential PET-OMat, screening and relaxations of candidate slabs, 4 runs: from 14 s (at most 97 atoms) to 2.2 min (at most 96 atoms, 8 faces) on 16 vCPUs, summing to 3.6 min.", "r²SCAN relaxation in a fixed cell, with its SCF unconverged, 5 runs (spin-polarised, cell with vacuum): from 22 min (18 atoms, 50 k-points) to 9.3 h (72 atoms, 12 k-points) on 16 vCPUs, summing to 17 h.", "r²SCAN relaxation in a fixed cell, with its SCF unconverged, 2 runs (72 atoms, 12 k-points, spin-polarised, cell with vacuum): 62 to 63 min each on 32 vCPUs.", "r²SCAN relaxation in a fixed cell, out of memory, 3 runs (spin-polarised, cell with vacuum): from 2 s (54 atoms, 15 k-points) to 3 s (72 atoms, 12 k-points) on 32 vCPUs (Intel Xeon), summing to 8 s.", "r²SCAN relaxation in a fixed cell (18 atoms, 50 k-points, spin-polarised, cell with vacuum, 7 steps): 60 min on 32 vCPUs (Intel Xeon).", "r²SCAN single point, with its SCF unconverged (18 atoms, 112 k-points, spin-polarised, cell with vacuum): 16 min on 16 vCPUs (AMD EPYC).", "r²SCAN single point (18 atoms, 112 k-points, spin-polarised, cell with vacuum): 73 min on 32 vCPUs (Intel Xeon).", "r²SCAN single point (18 atoms, 560 k-points, spin-polarised): 3.2 min on 16 vCPUs (Intel Xeon).", "Together these used 409 vCPU-hours."]}}